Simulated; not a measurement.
{"formula": "K3Na2GaBr6", "space_group": "C2/m", "property": "effective masses", "method": {"name": "r²SCAN+rVV10 without spin–orbit coupling or phonons, as the bare bands' conductivity masses, averaged over each edge's carriers at 300 K", "program": "The DFT code and BoltzTraP2 26.3.1", "known_error": "We have no test on bands as narrow as its holes', whose masses depend strongly on the functional, and whose real carriers often hop as small polarons, while in our tests the electrons' masses of 12 semiconductors were 8% off HSE06's."}, "notes": ["A carrier's mass is the harmonic mean over directions.", "The distance to the next band is the least at one k-point, among the states within 0.1 eV of the edge.", "Coordinates of k are in the reciprocal axes of the conventional cell.", "The remaining notes are on the crystal's structure and ground state.", "The gap of a halide in r²SCAN+rVV10 is typically 25 to 35% too narrow, by our tests."], "structure": {"cell": {"a": 19.322, "b": 4.427, "c": 8.917, "beta": 103.09}, "sites": [["K", "2a", 0, 0, 0], ["K", "4i", 0.3365, 0, 0.6645], ["Na", "4i", 0.3307, 0, 0.1616], ["Ga", "2c", 0, 0, 0.5], ["Br", "4i", 0.1659, 0, 0.6044], ["Br", "4i", 0.172, 0, 0.0715], ["Br", "4i", 0.4909, 0, 0.2521]], "relaxed_in": "r²SCAN+rVV10", "starting_structure": "a calculated one from the Alexandria database"}, "values": {"electron_mass_mₑ": 0.82, "electron_masses_by_direction_mₑ": {"along b": 0.4, "at 3° from the normal to the ab plane": 1.1, "at 3° from a": 4.7}, "electron_density_of_states_mass_mₑ": 1.2, "effective_density_of_conduction_states_at_300_K_per_cm3": 3.1e+19, "conduction_bottom_at": "zone-boundary point k = (1, 0, −0.5)", "distance_to_the_next_conduction_band_eV": 0.55, "hole_mass_mₑ": 5.7, "hole_masses_by_direction_mₑ": {"along b": 3.6, "at 5° from c": 4.7, "at 5° from the normal to the bc plane": 27}, "hole_density_of_states_mass_mₑ": 13, "effective_density_of_valence_states_at_300_K_per_cm3": 1.2e+21, "valence_top_at": "zone-boundary point k = (0, 0, 0.5)", "distance_to_the_next_valence_band_eV": 1.15}, "ground_state": {"method": "r²SCAN+rVV10", "program": "dft", "energy_above_hull_meV_per_atom": 57, "magnetic_order": "none"}, "run_times": {"this_property": ["r²SCAN+rVV10 single point with band energies, 5 runs (12 atoms, 24 k-points): from 7 s (bands at 256 k-points) to 26 s (bands at 320 k-points) on 16 vCPUs, summing to 77 s.", "BoltzTraP2, band interpolation and Boltzmann transport (12 atoms, 2 bands, 560 irreducible k-points): 5 s on 4 vCPUs (Intel Xeon).", "Together these used 21 vCPU-minutes."]}}